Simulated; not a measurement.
{"formula": "Na4HgBr4", "space_group": "I4/m", "property": "electric field gradients and quadrupole couplings", "method": {"name": "r²SCAN+rVV10", "program": "dft", "known_error": "These runs use's own PAW data, which differ from the ground state's."}, "notes": ["The gradients are for atoms at rest. Vzz is the tensor's principal value of largest size. A coupling is the size of eQVzz/h, for the isotope's tabulated quadrupole moment Q (Stone, IAEA, INDC(NDS)-0833, 2021).", "Spin–orbit coupling is left out, which can move the gradients at and beside Hg. In our tests it moved some heavy elements' by next to nothing, and Bi's in Bi₂Se₃ by over half.", "We haven't compared a gradient at Hg with measurement, so the known error doesn't cover it.", "The remaining notes are on the crystal's structure and ground state.", "The gap in r²SCAN+rVV10 is typically 20 to 30% too narrow, by our tests.", "With spin–orbit coupling a gap in r²SCAN+rVV10 is usually too narrow, so it needn't be nearer the real one than the gap without."], "structure": {"cell": {"a": 9.654, "c": 5.798}, "sites": [["Na", "8h", 0.1228, 0.3343, 0], ["Hg", "2a", 0, 0, 0], ["Br", "8h", 0.1781, 0.6252, 0]], "relaxed_in": "r²SCAN+rVV10", "starting_structure": "a calculated one from the Alexandria database"}, "values": {"sites": {"Na": {"Vzz_1e21_V_per_m2": 0.58, "asymmetry": 0.11, "isotope": "23Na", "quadrupole_coupling_size_MHz": 1.47, "highest_NQR_line_MHz": 0.735}, "Hg": {"Vzz_1e21_V_per_m2": -2.14, "asymmetry": 0.0, "Vzz_axis": "along c", "isotope": "201Hg", "quadrupole_coupling_size_MHz": 20.0, "highest_NQR_line_MHz": 10.0}, "Br": {"Vzz_1e21_V_per_m2": -1.12, "asymmetry": 0.4, "isotope": "79Br", "quadrupole_coupling_size_MHz": 8.36, "highest_NQR_line_MHz": 4.29}}}, "ground_state": {"method": "r²SCAN+rVV10", "program": "dft", "energy_above_hull_meV_per_atom": 109, "magnetic_order": "none"}, "run_times": {"this_property": ["r²SCAN+rVV10 single point with electric field gradients (9 atoms, 160 k-points): 8 s on 4 vCPUs (Intel Xeon)."]}}